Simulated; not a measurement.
{"formula": "CsK3Na2As2", "space_group": "P3m1", "property": "refractive index and optical absorption", "method": {"name": "r²SCAN+rVV10 by independent particles, moved to HSE06's gap, without excitons, local fields, phonons or spin–orbit coupling", "program": "dft", "known_error": "In our tests on 54 crystals with direct gaps over 1.2 eV, it missed the refractive index measured below the gap by 3% on average, while Abbe numbers were about a quarter too high, and absorption near the edge was often only half the measured."}, "caution": "Some of these results are doubtful; see the notes after them.", "structure": {"cell": {"a": 5.319, "c": 11.016}, "sites": [["Cs", "1a", 0, 0, 0], ["K", "1a", 0, 0, 0.3311], ["K", "1b", "1/3", "2/3", 0.494], ["K", "1b", "1/3", "2/3", 0.809], ["Na", "1c", "2/3", "1/3", 0.1857], ["Na", "1c", "2/3", "1/3", 0.648], ["As", "1a", 0, 0, 0.6522], ["As", "1b", "1/3", "2/3", 0.181]], "relaxed_in": "r²SCAN+rVV10", "starting_structure": "a calculated one from the Open Quantum Materials Database"}, "values": {"refractive_index_at_long_wavelengths": 2.57, "electronic_permittivity": 6.61, "refractive_index_at_589_nm": 3.41, "refractive_index_at_589_nm_by_polarisation": {"across c": 3.47, "along c": 3.29}, "birefringence_at_long_wavelengths": 0.043, "birefringence_at_589_nm": 0.173, "abbe_number": null, "onset_of_direct_absorption_at_1_per_μm_eV": 1.02, "onset_above_band_gap_eV": 0.22, "onset_of_direct_absorption_at_10_per_μm_eV": 2.0, "direct_absorption_at_589_nm_per_μm": 15, "efficiency_of_an_ideal_solar_cell_0.5_μm_thick_by_direct_absorption_percent": 22.1}, "ground_state": {"method": "r²SCAN+rVV10", "program": "dft", "energy_above_hull_meV_per_atom": 12, "magnetic_order": "none"}, "notes_on_the_results": {"notes": ["Every transition is moved up by 0.20 eV, which makes the least direct gap 0.80 eV, as in HSE06. That is also its band gap.", "The transition across r²SCAN+rVV10's least direct gap, at Γ, is forbidden or nearly so: its Kane energy 2|p|²/m is under 0.01 eV. The first transition at that point whose mean Kane energy is 1 eV or more lies 0.19 eV higher.", "Some polarisation reaches 1 per μm at 1.00 eV, and at 1.23 eV all of them do, a spread of 0.22 eV. By axis, it is first reached at 1.00 eV across c and 1.23 eV along c.", "Up to 8 eV, the mean ε₂, smoothed by 0.1 eV, has peaks of 8.2 at 2.5 eV, 7.3 at 3.4 eV, 7.5 at 4.4 eV and 1.7 at 7.4 eV.", "Light of 589 nm lies above the direct gap, so the index there is the real part of a complex one, which we haven't tested and which can change fast with the wavelength. The mean index doesn't rise from 656 nm to 486, where it is 3.01 and 2.79, so it has no Abbe number.", "Sunlight (AM1.5G) offers 54.7 mA/cm² above the band gap of 0.80 eV, of which a film 500 nm thick on a mirror, with no reflection at its front, absorbs 46.9. With only the radiative loss of a perfect absorber with that gap, a film's efficiency would be 22.1%.", "Spin–orbit coupling, which is left out, narrows the band gap by 0.07 eV, and may move the onsets by as much.", "The onsets share the error of HSE06's gap. In our tests on 27 semiconductors to which it gave under 1 eV, HSE06 missed the measured gap by 0.2 eV on average.", "The remaining notes are on the crystal's structure and ground state.", "At its size, the gap in r²SCAN+rVV10 is typically 20 to 40% too narrow, by our tests, and can be under half the real one."]}, "run_times": {"this_property": ["HSE06 single point with band energies (8 atoms, 75 k-points, bands at 5 k-points): 42 s on 16 vCPUs (AMD EPYC).", "r²SCAN+rVV10 single point with independent-particle optics (8 atoms, 196 k-points, 89 bands, k·p interpolation between the k-points): 79 s on 4 vCPUs (Intel Xeon).", "r²SCAN+rVV10 single point with independent-particle optics (8 atoms, 196 k-points, 1 k-point for the optics, 14 empty bands): 55 s on 4 vCPUs (Intel Xeon).", "Together these used 20 vCPU-minutes."]}}